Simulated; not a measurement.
{"formula": "CsK2", "space_group": "P6_3/mmc", "property": "surface energy and work function", "of": {"face": "(1 0 -1 1)", "terminations": ["Cs, with K at 0.12 Å beneath it as cut", "Cs, with 2 K at 1.04 Å beneath it as cut"]}, "method": {"name": "r²SCAN on a slab", "program": "dft", "known_error": "In our r²SCAN tests, work functions were 0.2 eV too low on average and up to 0.7 (37 faces of 16 crystals), and five elements' mean surface energies within 21% of measurement; compounds' are untested."}, "notes": ["The surface stress is rough: in our test on one face of a metal, it went from 0.8 to 1.9 N/m with the mesh and the thickness.", "The cut breaks 4.4 K–K (4.55 to 4.66 Å) and 1.9 Cs–Cs (5.64 to 5.68 Å) bonds per nm², for the two new faces together.", "The slab's two sides differ, so its energy and stress are their means, and any pair of numbers is in the order of the terminations.", "The slab is bare and stoichiometric. A learned potential (PET-OMat) chose its cut and starting positions, from which r²SCAN relaxed it, with its middle held. A reconstruction may have been missed, and no other thickness was tried."], "caution": "Some of these results are doubtful; see the notes after them.", "values": {"mean_surface_energy_J_per_m2": 0.11, "work_function_eV": [2.09, 2.09], "mean_tensile_surface_stress_averaged_over_directions_N_per_m": 0.0, "outer_atoms_move_out_from_slab_middle_A": [{"Cs": -0.29}, {"Cs": -0.32}]}, "structure": {"cell": {"a": 9.207, "c": 15.131}, "sites": [["Cs", "4f", "1/3", "2/3", 0.0623], ["K", "2a", 0, 0, 0], ["K", "6h", 0.8312, 0.6624, 0.25]], "relaxed_in": "r²SCAN", "starting_structure": "a measured one from the Crystallography Open Database", "slab": {"atoms": 24, "thickness_A": 14.1, "surface_cell": {"a": 9.21, "b": 17.71, "gamma": 74.9}}}, "ground_state": {"method": "r²SCAN", "program": "dft", "energy_above_hull_meV_per_atom": 1, "magnetic_order": "none"}, "notes_on_the_results": {"notes": ["The surface energy is so low that long-range dispersion forces, which r²SCAN lacks, may add much to it.", "The atoms of so soft a crystal can stay where the learned potential left them, with forces under the limit, so the outer atoms' moves are unsure.", "Another cut of this face gives 0.11 J/m², as the mean of its two sides.", "Another cut of this face gives 0.11 J/m².", "The remaining notes are on the crystal's structure and ground state.", "Its volume ends 6% larger than in the measured structure from which it began, which is beyond the usual error."]}, "run_times": {"this_property": ["The learned potential PET-OMat, first guess at the structure, which DFT may not use (12 atoms): 8 s on 4 vCPUs (AMD EPYC).", "The learned potential PET-OMat, screening and relaxations of candidate slabs, 3 runs (at most 112 atoms): from 25 s (1 face) to 2.8 min (12 faces) on 16 vCPUs (AMD EPYC), summing to 3.9 min.", "r²SCAN relaxation in a fixed cell, 8 runs (cell with vacuum, 4 steps): from 24 s (12 atoms, 16 k-points) to 4.8 min (48 atoms, 6 k-points) on 16 vCPUs (Intel Xeon), summing to 15 min.", "r²SCAN single point, 11 runs: from 11 s (12 atoms, 180 k-points) to 3.8 min (48 atoms, 12 k-points, cell with vacuum) on 16 vCPUs, summing to 18 min.", "r²SCAN single point, 2 runs (12 atoms, 36 k-points, cell with vacuum): 72 s to 1.7 min each on 4 vCPUs (Intel Xeon).", "Together these used 10 vCPU-hours.", "These runs were for 8 cuts of its faces together."]}}